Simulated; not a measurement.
{"formula": "CsAuBr3", "space_group": "I4/mmm", "property": "relaxed structure and ground state", "method": {"name": "r²SCAN+D4", "program": "dft", "in_general": "The crystal is relaxed with density functional theory in a plane-wave PAW code, using r²SCAN+D4, with spin. That is r²SCAN, a meta-GGA functional, with the D4 correction for dispersion forces. DFT starts from a learned potential's guess (PET-MAD or PET-OMat) where that lies near the starting structure, and from the starting structure too where the guess goes far. A few collinear magnetic orders are tried wherever a moment survives, and the relaxation keeps the starting symmetry unless such an order lowers it. All this is at 0 K, for perfectly ordered crystals, without zero-point energy, spin–orbit coupling or a Hubbard U. D4 adds an attraction between pairs of atoms, whose strength goes by their elements, their numbers of neighbours and their estimated charges, and a term for triples. For many elements the pairs' strength can change abruptly with the number of neighbours, which put steps of up to 40 meV per atom in the energies of their measured crystals as we scaled the cells. Such steps turned up with Be, Na, Mg, K, Ca, Cr, Mn, Fe, Co, Ni, Rb, Sr, Tc, Ru, Pd, In, Sn, Cs, Ba, Eu, Re, Os, Tl and Pb, though seldom with some of them. Smaller ones, of up to about 7 meV per atom, also turned up with some of the other elements, most often Mo and W."}, "notes": ["The dispersion term of r²SCAN+D4 can change abruptly with an atom's number of neighbours. As we scaled measured crystals' cells, this put steps of up to 5 meV per atom in the energies of some with Cs. We didn't check this crystal or its elements' references for such a step. One could make its cell and energy wrong."], "values": {"volume_Å3_per_atom": 34.17, "density_g_per_cm3": 5.54, "formation_energy_eV_per_atom": -1.023, "band_gap_eV": 0.57, "least_direct_gap_eV": 0.6, "magnetic_order": "none"}, "structure": {"cell": {"a": 7.739, "c": 11.41}, "sites": [["Cs", "4d", 0, 0.5, 0.25], ["Au", "2a", 0, 0, 0], ["Au", "2b", 0, 0, 0.5], ["Br", "4e", 0, 0, 0.2144], ["Br", "8h", 0.2725, 0.2725, 0]], "relaxed_in": "r²SCAN+D4", "starting_structure": "a calculated one from the Materials Project", "before_relaxation": {"space_group": "I4/mmm", "cell": {"a": 7.81, "c": 11.461}, "sites": [["Cs", "4d", 0, 0.5, 0.25], ["Au", "2a", 0, 0, 0], ["Au", "2b", 0, 0, 0.5], ["Br", "4e", 0, 0, 0.2131], ["Br", "8h", 0.2746, 0.2746, 0]]}}, "notes_on_the_results": {"notes": ["Relaxed CsAuBr₃: space group I4/mmm, 10 atoms in the primitive cell, 34.17 Å³ per atom, 5.54 g/cm³", "Neighbours: Cs has 12 Br (4 at 3.89 and 8 at 3.96 Å) [CsBr₁₂ cuboctahedron]. Au1 has 6 Br (2 at 2.45 and 4 at 2.98 Å, the nearest two 180° apart). Au2 has 6 Br (4 at 2.49 and 2 at 3.26 Å) [AuBr₄ square]. Br1 has 2 Au at 2.45 and 3.26 Å (180° apart) and 4 Cs at 3.89 Å. Br2 has 2 Au at 2.49 and 2.98 Å (180° apart) and 4 Cs at 3.96 Å.", "Formation energy: −1.023 eV per atom, from bcc Cs (space group Im-3m), fcc Au (space group Fm-3m) and solid Br₂ (space group Cmce).", "Magnetism: no moments survive from a start with parallel spins.", "Band gap (r²SCAN+D4): 0.57 eV, indirect, from a point near k = (0.42, 0, 0.02) to a point near k = (0.49, 0, 0.08). At their nearest, the two edges' k-points lie 0.07 Å⁻¹ apart. The least direct gap is 0.60 eV, at a point near k = (0.46, 0, 0.03). Here k is in the reciprocal axes of the conventional cell."]}, "run_times": {"this_calculation": ["r²SCAN+D4 single point, 2 runs (10 atoms): 8 s (3×3×3 k-mesh, spin-polarised) and 8 s (5×5×5 k-mesh) on 4 vCPUs (AMD EPYC).", "r²SCAN+D4 relaxation (10 atoms, 3×3×3 k-mesh, 5 steps): 10 s on 4 vCPUs (AMD EPYC).", "r²SCAN+D4 single point with band energies (10 atoms, 75 k-points, bands at 60 k-points): 7 s on 16 vCPUs (AMD EPYC).", "r²SCAN+D4 single point with band energies, 3 runs (10 atoms, 75 k-points): from 7 s (bands at 11 k-points) to 13 s (bands at 33 k-points) on 4 vCPUs (AMD EPYC), summing to 32 s.", "Together these used 5.7 vCPU-minutes."]}}